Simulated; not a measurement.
{"formula": "PbTe", "space_group": "Fm-3m", "property": "dielectric response", "method": {"name": "r²SCAN perturbation theory for the field, and r²SCAN+rVV10 finite displacements for the vibrations, at 0 K", "program": "dft", "known_error": "In our tests of r²SCAN on salts of Pb or Bi, without spin–orbit coupling, the static permittivity was typically 17% from the measured one and up to 68% (12 crystals), and the electronic permittivity was typically 26% too low where it was over 10 (6 crystals)."}, "notes": ["The indices and the reflectance, at normal incidence, hold well below the gap and above the vibrations, and the polarisability is by Clausius and Mossotti's relation.", "The listed frequencies are harmonic, at Γ and transverse, with each degenerate set given once. Stability away from Γ wasn't calculated.", "The remaining notes are on the crystal's structure and ground state.", "The ground state's two gaps alone don't show whether spin–orbit coupling has inverted the bands.", "Without spin–orbit coupling, the gap in r²SCAN+rVV10 of a compound of Pb, Bi or Po can be far wider than the real one, as it is in PbTe and Bi₂Te₃.", "With spin–orbit coupling a gap in r²SCAN+rVV10 is usually too narrow, unless the bands are inverted, so it needn't be nearer the real one than the gap without."], "caution": "Some of these results are doubtful; see the notes after them.", "values": {"static_permittivity": 271, "electronic_permittivity": 23.5, "ionic_permittivity": 247, "refractive_index": 4.84, "principal_refractive_indices": [4.844, 4.844, 4.844], "birefringence": 0.0, "reflectance_below_the_gap": 0.433, "electronic_polarisability_Å3_per_formula_unit": 14.4, "static_permittivity_tensor": [[271, 0, 0], [0, 271, 0], [0, 0, 271]], "electronic_permittivity_tensor": [[23.5, 0, 0], [0, 23.5, 0], [0, 0, 23.5]], "born_charges_e": [{"site": "Pb", "mean": 5.77}, {"site": "Te", "mean": -5.77}], "infrared_active_frequencies_cm-1": [35], "permittivity_that_each_adds": [247], "other_optical_frequencies_cm-1": [], "highest_polar_longitudinal_frequency_cm-1": 119}, "measured": ["The measured highest zone-centre phonon that isn't an LO mode is 31.7 cm⁻¹, a transverse optical mode, at 300 K (quoted by Zhang et al., Physical Review B, 2009).", "The measured electronic permittivity is 33, from the infrared refractive index (quoted by Egerton, thesis, 1968).", "A measured frequency includes anharmonicity, which a harmonic one leaves out, and a mode that the measurement doesn't see can lie higher.", "Measured: electronic permittivity 33 (approximate value).", "Measured: electronic permittivity 31.8.", "Measured: electronic permittivity 32.8.", "Measured: highest zone-centre phonon 31.69 cm⁻¹ (300 K, zone-centre TO phonon).", "Measured: highest zone-centre phonon 25.81 cm⁻¹ (rocksalt, single crystal, 100 K, inelastic neutron scattering).", "Measured: refractive index 5.63 (long-wavelength electronic limit).", "Measured: refractive index 5.48 (at 18520 nm).", "Measured: refractive index 5.7 (rock salt, 300 K).", "Measured: static permittivity 400 (300 K, paraelectric; small-field value at 77 K about twice as large).", "Measured: static permittivity 400.", "Measured: static permittivity 412 (300 K, bulk).", "Measured: zone-centre LO phonon 114 cm⁻¹ (unscreened LO frequency).", "Measured: zone-centre LO phonon 114 cm⁻¹ (temperature-independent, neutron scattering and tunneling)."], "structure": {"cell": {"a": 6.49}, "sites": [["Pb", "4a", 0, 0, 0], ["Te", "4b", 0.5, 0.5, 0.5]], "relaxed_in": "r²SCAN+rVV10", "starting_structure": "a calculated one from the Materials Project"}, "ground_state": {"method": "r²SCAN+rVV10", "program": "dft", "energy_above_hull_meV_per_atom": 0, "magnetic_order": "none"}, "notes_on_the_results": {"notes": ["The ions' part of the static permittivity comes from the vibration at 35 cm⁻¹, whose kinetic energy is 62% Te and 38% Pb.", "Spin–orbit coupling more than halves the gap in r²SCAN+rVV10, so these values, which leave it out, may be far off.", "With so narrow a gap the electronic permittivity can be far off.", "The structure's symmetry forbids piezoelectricity.", "The remaining notes are on the crystal's structure and ground state.", "The crystal's relaxation began in space group Pnma with 8 atoms in the primitive cell, and ended within 0.03 Å of the higher symmetry of space group Fm-3m."]}, "run_times": {"this_property": ["r²SCAN+rVV10 finite-difference Γ-point phonons with their ground state (2 atoms, 7×7×7 k-mesh): 15 s on 4 vCPUs (AMD EPYC).", "r²SCAN+rVV10 finite-difference Γ-point phonons with their ground state (2 atoms, 11×11×11 k-mesh): 7 s on 16 vCPUs (AMD EPYC).", "r²SCAN DFPT permittivity and Born charges with their ground state (2 atoms, 7×7×7 k-mesh, 2,016-point k-mesh for the field's response in a reduced basis): 99 s on 4 vCPUs (AMD EPYC).", "Together these used 9.5 vCPU-minutes."]}}